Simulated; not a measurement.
{"series": "H beside C on the Ga site of GaN in a stack of Si₃N₄ on the polar faces of GaN, by its depth at interface 1, the Ga face, (0001), of GaN under Si₃N₄", "what_changes": "its depth, and with it the local bonds and strain, which differ from site to site", "about": "These values are gathered from the members' own records, and the series may have further members that aren't given here. A pair of members is compared in the methods that have both. The methods disagree on it if two put it in opposite orders, each by more than any stated margin, and it's otherwise too close to tell if one is within that margin. Signs are counted likewise. A percentage is null where the mean size is within the margin. Agreement between methods doesn't show that they're right.", "quantities": [{"quantity": "the binding energy against the free atoms or radicals, in eV, with the Fermi level at mid-gap in GaN", "methods_and_checks": ["Plane-wave PAW DFT, with waves that fade out about a cutoff of 510 eV and end at 561, the one k-point (¼, ¼, ¼) and 0.01 eV of Gaussian smearing. The meta-GGA r²SCAN and the screened hybrid HSE06 each relaxed all the atoms, at a fixed lattice. The learned potential PET-MAD proposed the forms. Each defect is in its lowest held charge, and a group such as OH is whole unless a note says otherwise. A layer's band edges are calculated apart, in the same functional on a k-mesh, and lined up by the potential at its inner atoms. They are the bulk material's, and lack a thin layer's confinement, though a monolayer's are those of the lone sheet. A crystal's have r²SCAN's shift from spin–orbit coupling, which nothing else has, and a glass's lie in the tails of its bands. Against 10 measured activation energies of H₂'s reaction with dangling bonds and of the H's loss, with zero-point terms, HSE06 was 0.35 eV off on average (16% of their size). That missed our marks, but beat predicting no change between like cases. The others' mean misses were: HISS 0.36 eV (17%), r²SCAN 0.39 eV (18%). At the Si and Ge of a channel, its barriers counted from H₂ in the gas were on average 0.33 eV too low (21%), and its energies to free an H atom 0.48 eV too high (18%). Some of the measured barriers count from H₂ dissolved in the oxide, which could move that first error by 0.1 eV (6%) either way. Those are all in Si, SiGe, SiC or SiO₂, and no other material's, passivant's or step's energy was checked. r²SCAN's anharmonic X–H stretches were on average 2.6% from 12 measured ones, some of them on free surfaces. That failed our check, as it did no better between like cases than predicting no change. Against 10 measured levels of dangling bonds at Si and SiC under SiO₂, HSE06 was 0.58 eV off on average (28% of the gap). That failed our check, as it did no better between like cases than predicting no change. On Si its +1/0 levels were on average 0.31 eV too low (28%), and its 0/−1 levels 0.13 eV too high (12%). On SiC those of a C adatom over a second-layer C, which may not be the measured centre, were 2.01 eV too high (62%). On the hollow site, which was tried afterwards, its +1/0 level was 0.43 eV too low (13%), and its 0/−1 level 0.92 eV too high (28%). Against 46 measured levels of main-group defects in bulk crystals, placed in the middle of such stacks' channels, HSE06 gave a value for 43, and was 0.13 eV off on average (7% of the gap). That missed our marks, but beat predicting no change between like cases. Against 24 measured levels of transition metals placed likewise, HSE06 was 0.18 eV off on average (13% of the gap). That passed our check. Against 9 measured levels in insulators, which are less surely assigned, HSE06 gave a value for 7, and was 0.54 eV off on average (8% of the insulator's calculated gap), mostly too low. That missed our marks, but beat predicting no change between like cases. Against 36 measured valence offsets at insulators, HSE06 was 0.73 eV off on average (36% of their size), mostly too low. That missed our marks, but beat predicting no change between like cases. HSE06's isotropic hyperfine couplings were a median of 22% from 9 measured ones. That missed our marks, but beat predicting no change between like cases. For Si₃N₄ on the polar faces of GaN, the HSE06 barrier for holes from amorphous Si₃N₄ into GaN, at its (0001) face, is 0.10 eV (23%) over the median of 4 laboratories' measurements, which span 1.6 eV. For Si₃N₄ on the polar faces of GaN, the HSE06 barrier for holes from GaN into amorphous Si₃N₄, at its (000-1) face, is 0.51 eV (11% of the latter layer's calculated gap) under the median of 2 laboratories' measurements. At the nitride's K centre (a dangling bond on Si with three N behind it), HSE06 had the neutral's spin on that Si, as measured, at 6 of 6 sites, and the measured negative U at 2 of 6 sites (with no value at 1). The mean of its two levels was 1.22 eV too low (27% of the gap). This is no independent check. "], "members": [{"member": "at a depth of 0.5 Å (Ga149, which was bonded to four N)", "note": "At mid-gap HSE06 has the charge +1 when bare, and +2 with the passivant. Bare: In HSE06 these atoms have left their sites in the clean stack, by up to 2.1 Å: in charge −1, −2 and −3, C293. The energies and levels of such a charge include that rearrangement. Bare: In charge +1 the atoms ended in different forms in HSE06 and r²SCAN, so part of their difference is one of structure. With the passivant: In HSE06 these atoms have left their sites in the clean stack, by up to 2.1 Å: in charge +1, 0, −1 and −2, C293. The energies and levels of such a charge include that rearrangement.", "HSE06": 3.42, "HISS": 3.61, "r²SCAN": 3.26}, {"member": "at a depth of 3.7 Å (Ga120, which was bonded to four N)", "note": "At mid-gap HSE06 has the charge +1 when bare, and +2 with the passivant. In HSE06's charge +2 and +1 the passivant isn't bonded to C293, as it is in the rest. A level between the two sorts moves the passivant, which may have a barrier.", "HSE06": 3.54, "HISS": 3.58, "r²SCAN": 3.37}, {"member": "at a depth of 5.7 Å (Ga89, which was bonded to four N)", "note": "At mid-gap HSE06 has the charge +1 when bare, and +2 with the passivant. In HSE06's charge +2 and +1 the passivant isn't bonded to C293, as it is in the rest. A level between the two sorts moves the passivant, which may have a barrier.", "HSE06": 3.2, "HISS": 3.45, "r²SCAN": 3.08}], "agreement": {"margin": 0.05, "all methods": {"on_each_member's_sign": {"agree": 3, "disagree": 0}, "on_each_pair's_order": {"agree": 2, "disagree": 0, "too_close_to_tell": 1}}, "HISS against HSE06": {"on_each_member's_sign": {"agree": 3, "disagree": 0}, "on_each_pair's_order": {"agree": 2, "disagree": 0, "too_close_to_tell": 1}, "mean_difference": 0.16, "mean_absolute_difference_as_percent_of_the_mean_size": 4.7, "mean_absolute_difference_in_changes_between_members_as_percent_of_their_mean_size": 61.8}, "r²SCAN against HSE06": {"on_each_member's_sign": {"agree": 3, "disagree": 0}, "on_each_pair's_order": {"agree": 3, "disagree": 0}, "mean_difference": -0.15, "mean_absolute_difference_as_percent_of_the_mean_size": 4.4, "mean_absolute_difference_in_changes_between_members_as_percent_of_their_mean_size": 14.7}}}, {"quantity": "the energy that passivation takes up, in eV, with atoms exchanged with their elements and the Fermi level at mid-gap in GaN", "methods_and_checks": ["Plane-wave PAW DFT, with waves that fade out about a cutoff of 510 eV and end at 561, the one k-point (¼, ¼, ¼) and 0.01 eV of Gaussian smearing. The meta-GGA r²SCAN and the screened hybrid HSE06 each relaxed all the atoms, at a fixed lattice. The learned potential PET-MAD proposed the forms. Each defect is in its lowest held charge, and a group such as OH is whole unless a note says otherwise. A layer's band edges are calculated apart, in the same functional on a k-mesh, and lined up by the potential at its inner atoms. They are the bulk material's, and lack a thin layer's confinement, though a monolayer's are those of the lone sheet. A crystal's have r²SCAN's shift from spin–orbit coupling, which nothing else has, and a glass's lie in the tails of its bands. Against 10 measured activation energies of H₂'s reaction with dangling bonds and of the H's loss, with zero-point terms, HSE06 was 0.35 eV off on average (16% of their size). That missed our marks, but beat predicting no change between like cases. The others' mean misses were: HISS 0.36 eV (17%), r²SCAN 0.39 eV (18%). At the Si and Ge of a channel, its barriers counted from H₂ in the gas were on average 0.33 eV too low (21%), and its energies to free an H atom 0.48 eV too high (18%). Some of the measured barriers count from H₂ dissolved in the oxide, which could move that first error by 0.1 eV (6%) either way. Those are all in Si, SiGe, SiC or SiO₂, and no other material's, passivant's or step's energy was checked. r²SCAN's anharmonic X–H stretches were on average 2.6% from 12 measured ones, some of them on free surfaces. That failed our check, as it did no better between like cases than predicting no change. Against 10 measured levels of dangling bonds at Si and SiC under SiO₂, HSE06 was 0.58 eV off on average (28% of the gap). That failed our check, as it did no better between like cases than predicting no change. On Si its +1/0 levels were on average 0.31 eV too low (28%), and its 0/−1 levels 0.13 eV too high (12%). On SiC those of a C adatom over a second-layer C, which may not be the measured centre, were 2.01 eV too high (62%). On the hollow site, which was tried afterwards, its +1/0 level was 0.43 eV too low (13%), and its 0/−1 level 0.92 eV too high (28%). Against 46 measured levels of main-group defects in bulk crystals, placed in the middle of such stacks' channels, HSE06 gave a value for 43, and was 0.13 eV off on average (7% of the gap). That missed our marks, but beat predicting no change between like cases. Against 24 measured levels of transition metals placed likewise, HSE06 was 0.18 eV off on average (13% of the gap). That passed our check. Against 9 measured levels in insulators, which are less surely assigned, HSE06 gave a value for 7, and was 0.54 eV off on average (8% of the insulator's calculated gap), mostly too low. That missed our marks, but beat predicting no change between like cases. Against 36 measured valence offsets at insulators, HSE06 was 0.73 eV off on average (36% of their size), mostly too low. That missed our marks, but beat predicting no change between like cases. HSE06's isotropic hyperfine couplings were a median of 22% from 9 measured ones. That missed our marks, but beat predicting no change between like cases. For Si₃N₄ on the polar faces of GaN, the HSE06 barrier for holes from amorphous Si₃N₄ into GaN, at its (0001) face, is 0.10 eV (23%) over the median of 4 laboratories' measurements, which span 1.6 eV. For Si₃N₄ on the polar faces of GaN, the HSE06 barrier for holes from GaN into amorphous Si₃N₄, at its (000-1) face, is 0.51 eV (11% of the latter layer's calculated gap) under the median of 2 laboratories' measurements. At the nitride's K centre (a dangling bond on Si with three N behind it), HSE06 had the neutral's spin on that Si, as measured, at 6 of 6 sites, and the measured negative U at 2 of 6 sites (with no value at 1). The mean of its two levels was 1.22 eV too low (27% of the gap). This is no independent check. "], "members": [{"member": "at a depth of 0.5 Å (Ga149, which was bonded to four N)", "note": "At mid-gap HSE06 has the charge +1 when bare, and +2 with the passivant. Bare: In HSE06 these atoms have left their sites in the clean stack, by up to 2.1 Å: in charge −1, −2 and −3, C293. The energies and levels of such a charge include that rearrangement. Bare: In charge +1 the atoms ended in different forms in HSE06 and r²SCAN, so part of their difference is one of structure. With the passivant: In HSE06 these atoms have left their sites in the clean stack, by up to 2.1 Å: in charge +1, 0, −1 and −2, C293. The energies and levels of such a charge include that rearrangement.", "HSE06": -1.16, "HISS": -1.35, "r²SCAN": -0.93}, {"member": "at a depth of 3.7 Å (Ga120, which was bonded to four N)", "note": "At mid-gap HSE06 has the charge +1 when bare, and +2 with the passivant. In HSE06's charge +2 and +1 the passivant isn't bonded to C293, as it is in the rest. A level between the two sorts moves the passivant, which may have a barrier.", "HSE06": -1.27, "HISS": -1.32, "r²SCAN": -1.04}, {"member": "at a depth of 5.7 Å (Ga89, which was bonded to four N)", "note": "At mid-gap HSE06 has the charge +1 when bare, and +2 with the passivant. In HSE06's charge +2 and +1 the passivant isn't bonded to C293, as it is in the rest. A level between the two sorts moves the passivant, which may have a barrier.", "HSE06": -0.94, "HISS": -1.19, "r²SCAN": -0.75}], "agreement": {"margin": 0.05, "all methods": {"on_each_member's_sign": {"agree": 3, "disagree": 0}, "on_each_pair's_order": {"agree": 2, "disagree": 0, "too_close_to_tell": 1}}, "HISS against HSE06": {"on_each_member's_sign": {"agree": 3, "disagree": 0}, "on_each_pair's_order": {"agree": 2, "disagree": 0, "too_close_to_tell": 1}, "mean_difference": -0.163, "mean_absolute_difference_as_percent_of_the_mean_size": 14.5, "mean_absolute_difference_in_changes_between_members_as_percent_of_their_mean_size": 60.6}, "r²SCAN against HSE06": {"on_each_member's_sign": {"agree": 3, "disagree": 0}, "on_each_pair's_order": {"agree": 3, "disagree": 0}, "mean_difference": 0.217, "mean_absolute_difference_as_percent_of_the_mean_size": 19.3, "mean_absolute_difference_in_changes_between_members_as_percent_of_their_mean_size": 12.1}}}, {"quantity": "the level +2/+1 with the passivant, in eV over the valence edge of GaN", "methods_and_checks": ["Plane-wave PAW DFT, with waves that fade out about a cutoff of 510 eV and end at 561, the one k-point (¼, ¼, ¼) and 0.01 eV of Gaussian smearing. The meta-GGA r²SCAN and the screened hybrid HSE06 each relaxed all the atoms, at a fixed lattice. The learned potential PET-MAD proposed the forms. Each defect is in its lowest held charge, and a group such as OH is whole unless a note says otherwise. A layer's band edges are calculated apart, in the same functional on a k-mesh, and lined up by the potential at its inner atoms. They are the bulk material's, and lack a thin layer's confinement, though a monolayer's are those of the lone sheet. A crystal's have r²SCAN's shift from spin–orbit coupling, which nothing else has, and a glass's lie in the tails of its bands. Against 10 measured activation energies of H₂'s reaction with dangling bonds and of the H's loss, with zero-point terms, HSE06 was 0.35 eV off on average (16% of their size). That missed our marks, but beat predicting no change between like cases. The others' mean misses were: HISS 0.36 eV (17%), r²SCAN 0.39 eV (18%). At the Si and Ge of a channel, its barriers counted from H₂ in the gas were on average 0.33 eV too low (21%), and its energies to free an H atom 0.48 eV too high (18%). Some of the measured barriers count from H₂ dissolved in the oxide, which could move that first error by 0.1 eV (6%) either way. Those are all in Si, SiGe, SiC or SiO₂, and no other material's, passivant's or step's energy was checked. r²SCAN's anharmonic X–H stretches were on average 2.6% from 12 measured ones, some of them on free surfaces. That failed our check, as it did no better between like cases than predicting no change. Against 10 measured levels of dangling bonds at Si and SiC under SiO₂, HSE06 was 0.58 eV off on average (28% of the gap). That failed our check, as it did no better between like cases than predicting no change. On Si its +1/0 levels were on average 0.31 eV too low (28%), and its 0/−1 levels 0.13 eV too high (12%). On SiC those of a C adatom over a second-layer C, which may not be the measured centre, were 2.01 eV too high (62%). On the hollow site, which was tried afterwards, its +1/0 level was 0.43 eV too low (13%), and its 0/−1 level 0.92 eV too high (28%). Against 46 measured levels of main-group defects in bulk crystals, placed in the middle of such stacks' channels, HSE06 gave a value for 43, and was 0.13 eV off on average (7% of the gap). That missed our marks, but beat predicting no change between like cases. Against 24 measured levels of transition metals placed likewise, HSE06 was 0.18 eV off on average (13% of the gap). That passed our check. Against 9 measured levels in insulators, which are less surely assigned, HSE06 gave a value for 7, and was 0.54 eV off on average (8% of the insulator's calculated gap), mostly too low. That missed our marks, but beat predicting no change between like cases. Against 36 measured valence offsets at insulators, HSE06 was 0.73 eV off on average (36% of their size), mostly too low. That missed our marks, but beat predicting no change between like cases. HSE06's isotropic hyperfine couplings were a median of 22% from 9 measured ones. That missed our marks, but beat predicting no change between like cases. For Si₃N₄ on the polar faces of GaN, the HSE06 barrier for holes from amorphous Si₃N₄ into GaN, at its (0001) face, is 0.10 eV (23%) over the median of 4 laboratories' measurements, which span 1.6 eV. For Si₃N₄ on the polar faces of GaN, the HSE06 barrier for holes from GaN into amorphous Si₃N₄, at its (000-1) face, is 0.51 eV (11% of the latter layer's calculated gap) under the median of 2 laboratories' measurements. At the nitride's K centre (a dangling bond on Si with three N behind it), HSE06 had the neutral's spin on that Si, as measured, at 6 of 6 sites, and the measured negative U at 2 of 6 sites (with no value at 1). The mean of its two levels was 1.22 eV too low (27% of the gap). This is no independent check. "], "members": [{"member": "at a depth of 0.5 Å (Ga149, which was bonded to four N)", "note": "In HSE06 these two charges are never the lowest together. Bare: In HSE06 these atoms have left their sites in the clean stack, by up to 2.1 Å: in charge −1, −2 and −3, C293. The energies and levels of such a charge include that rearrangement. Bare: In charge +1 the atoms ended in different forms in HSE06 and r²SCAN, so part of their difference is one of structure. With the passivant: In HSE06 these atoms have left their sites in the clean stack, by up to 2.1 Å: in charge +1, 0, −1 and −2, C293. The energies and levels of such a charge include that rearrangement.", "HSE06": 2.38, "HISS": 2.45, "TASK": 1.7, "r²SCAN": 1.71}, {"member": "at a depth of 3.7 Å (Ga120, which was bonded to four N)", "note": "In HSE06 these two charges are never the lowest together. In HSE06's charge +2 and +1 the passivant isn't bonded to C293, as it is in the rest. A level between the two sorts moves the passivant, which may have a barrier.", "HSE06": 2.2, "HISS": 2.53, "TASK": 1.84, "r²SCAN": 1.59}, {"member": "at a depth of 5.7 Å (Ga89, which was bonded to four N)", "note": "In HSE06 these two charges are never the lowest together. In HSE06's charge +2 and +1 the passivant isn't bonded to C293, as it is in the rest. A level between the two sorts moves the passivant, which may have a barrier.", "HSE06": 2.41, "HISS": 2.81, "TASK": 1.99, "r²SCAN": 1.77}], "agreement": {"margin": 0.05, "HISS against HSE06": {"on_each_member's_sign": {"agree": 3, "disagree": 0}, "on_each_pair's_order": {"agree": 1, "disagree": 1, "too_close_to_tell": 1}, "mean_difference": 0.267, "mean_absolute_difference_as_percent_of_the_mean_size": 11.4, "mean_absolute_difference_in_changes_between_members_as_percent_of_their_mean_size": 157.1}, "TASK against HSE06": {"on_each_member's_sign": {"agree": 3, "disagree": 0}, "on_each_pair's_order": {"agree": 1, "disagree": 1, "too_close_to_tell": 1}, "mean_difference": -0.487, "mean_absolute_difference_as_percent_of_the_mean_size": 20.9, "mean_absolute_difference_in_changes_between_members_as_percent_of_their_mean_size": 152.4}, "r²SCAN against HSE06": {"on_each_member's_sign": {"agree": 3, "disagree": 0}, "on_each_pair's_order": {"agree": 2, "disagree": 0, "too_close_to_tell": 1}, "mean_difference": -0.64, "mean_absolute_difference_as_percent_of_the_mean_size": 27.5, "mean_absolute_difference_in_changes_between_members_as_percent_of_their_mean_size": 28.6}}}, {"quantity": "the level +2/0 with the passivant, in eV over the valence edge of GaN", "methods_and_checks": ["Plane-wave PAW DFT, with waves that fade out about a cutoff of 510 eV and end at 561, the one k-point (¼, ¼, ¼) and 0.01 eV of Gaussian smearing. The meta-GGA r²SCAN and the screened hybrid HSE06 each relaxed all the atoms, at a fixed lattice. The learned potential PET-MAD proposed the forms. Each defect is in its lowest held charge, and a group such as OH is whole unless a note says otherwise. A layer's band edges are calculated apart, in the same functional on a k-mesh, and lined up by the potential at its inner atoms. They are the bulk material's, and lack a thin layer's confinement, though a monolayer's are those of the lone sheet. A crystal's have r²SCAN's shift from spin–orbit coupling, which nothing else has, and a glass's lie in the tails of its bands. Against 10 measured activation energies of H₂'s reaction with dangling bonds and of the H's loss, with zero-point terms, HSE06 was 0.35 eV off on average (16% of their size). That missed our marks, but beat predicting no change between like cases. The others' mean misses were: HISS 0.36 eV (17%), r²SCAN 0.39 eV (18%). At the Si and Ge of a channel, its barriers counted from H₂ in the gas were on average 0.33 eV too low (21%), and its energies to free an H atom 0.48 eV too high (18%). Some of the measured barriers count from H₂ dissolved in the oxide, which could move that first error by 0.1 eV (6%) either way. Those are all in Si, SiGe, SiC or SiO₂, and no other material's, passivant's or step's energy was checked. r²SCAN's anharmonic X–H stretches were on average 2.6% from 12 measured ones, some of them on free surfaces. That failed our check, as it did no better between like cases than predicting no change. Against 10 measured levels of dangling bonds at Si and SiC under SiO₂, HSE06 was 0.58 eV off on average (28% of the gap). That failed our check, as it did no better between like cases than predicting no change. On Si its +1/0 levels were on average 0.31 eV too low (28%), and its 0/−1 levels 0.13 eV too high (12%). On SiC those of a C adatom over a second-layer C, which may not be the measured centre, were 2.01 eV too high (62%). On the hollow site, which was tried afterwards, its +1/0 level was 0.43 eV too low (13%), and its 0/−1 level 0.92 eV too high (28%). Against 46 measured levels of main-group defects in bulk crystals, placed in the middle of such stacks' channels, HSE06 gave a value for 43, and was 0.13 eV off on average (7% of the gap). That missed our marks, but beat predicting no change between like cases. Against 24 measured levels of transition metals placed likewise, HSE06 was 0.18 eV off on average (13% of the gap). That passed our check. Against 9 measured levels in insulators, which are less surely assigned, HSE06 gave a value for 7, and was 0.54 eV off on average (8% of the insulator's calculated gap), mostly too low. That missed our marks, but beat predicting no change between like cases. Against 36 measured valence offsets at insulators, HSE06 was 0.73 eV off on average (36% of their size), mostly too low. That missed our marks, but beat predicting no change between like cases. HSE06's isotropic hyperfine couplings were a median of 22% from 9 measured ones. That missed our marks, but beat predicting no change between like cases. For Si₃N₄ on the polar faces of GaN, the HSE06 barrier for holes from amorphous Si₃N₄ into GaN, at its (0001) face, is 0.10 eV (23%) over the median of 4 laboratories' measurements, which span 1.6 eV. For Si₃N₄ on the polar faces of GaN, the HSE06 barrier for holes from GaN into amorphous Si₃N₄, at its (000-1) face, is 0.51 eV (11% of the latter layer's calculated gap) under the median of 2 laboratories' measurements. At the nitride's K centre (a dangling bond on Si with three N behind it), HSE06 had the neutral's spin on that Si, as measured, at 6 of 6 sites, and the measured negative U at 2 of 6 sites (with no value at 1). The mean of its two levels was 1.22 eV too low (27% of the gap). This is no independent check. "], "members": [{"member": "at a depth of 0.5 Å (Ga149, which was bonded to four N)", "note": "Bare: In HSE06 these atoms have left their sites in the clean stack, by up to 2.1 Å: in charge −1, −2 and −3, C293. The energies and levels of such a charge include that rearrangement. Bare: In charge +1 the atoms ended in different forms in HSE06 and r²SCAN, so part of their difference is one of structure. With the passivant: In HSE06 these atoms have left their sites in the clean stack, by up to 2.1 Å: in charge +1, 0, −1 and −2, C293. The energies and levels of such a charge include that rearrangement.", "HSE06": 2.28, "HISS": 2.61, "TASK": 1.69, "r²SCAN": 1.65}, {"member": "at a depth of 3.7 Å (Ga120, which was bonded to four N)", "note": "In HSE06's charge +2 and +1 the passivant isn't bonded to C293, as it is in the rest. A level between the two sorts moves the passivant, which may have a barrier.", "HSE06": 2.01, "HISS": 2.37, "TASK": 1.63, "r²SCAN": 1.44}, {"member": "at a depth of 5.7 Å (Ga89, which was bonded to four N)", "note": "In HSE06's charge +2 and +1 the passivant isn't bonded to C293, as it is in the rest. A level between the two sorts moves the passivant, which may have a barrier.", "HSE06": 2.27, "HISS": 2.67, "TASK": 1.87, "r²SCAN": 1.69}], "agreement": {"margin": 0.05, "HISS against HSE06": {"on_each_member's_sign": {"agree": 3, "disagree": 0}, "on_each_pair's_order": {"agree": 2, "disagree": 0, "too_close_to_tell": 1}, "mean_difference": 0.363, "mean_absolute_difference_as_percent_of_the_mean_size": 16.6, "mean_absolute_difference_in_changes_between_members_as_percent_of_their_mean_size": 25.9}, "TASK against HSE06": {"on_each_member's_sign": {"agree": 3, "disagree": 0}, "on_each_pair's_order": {"agree": 2, "disagree": 0, "too_close_to_tell": 1}, "mean_difference": -0.457, "mean_absolute_difference_as_percent_of_the_mean_size": 20.9, "mean_absolute_difference_in_changes_between_members_as_percent_of_their_mean_size": 77.8}, "r²SCAN against HSE06": {"on_each_member's_sign": {"agree": 3, "disagree": 0}, "on_each_pair's_order": {"agree": 2, "disagree": 0, "too_close_to_tell": 1}, "mean_difference": -0.593, "mean_absolute_difference_as_percent_of_the_mean_size": 27.1, "mean_absolute_difference_in_changes_between_members_as_percent_of_their_mean_size": 22.2}}}, {"quantity": "the level +1/0 with the passivant, in eV over the valence edge of GaN", "methods_and_checks": ["Plane-wave PAW DFT, with waves that fade out about a cutoff of 510 eV and end at 561, the one k-point (¼, ¼, ¼) and 0.01 eV of Gaussian smearing. The meta-GGA r²SCAN and the screened hybrid HSE06 each relaxed all the atoms, at a fixed lattice. The learned potential PET-MAD proposed the forms. Each defect is in its lowest held charge, and a group such as OH is whole unless a note says otherwise. A layer's band edges are calculated apart, in the same functional on a k-mesh, and lined up by the potential at its inner atoms. They are the bulk material's, and lack a thin layer's confinement, though a monolayer's are those of the lone sheet. A crystal's have r²SCAN's shift from spin–orbit coupling, which nothing else has, and a glass's lie in the tails of its bands. Against 10 measured activation energies of H₂'s reaction with dangling bonds and of the H's loss, with zero-point terms, HSE06 was 0.35 eV off on average (16% of their size). That missed our marks, but beat predicting no change between like cases. The others' mean misses were: HISS 0.36 eV (17%), r²SCAN 0.39 eV (18%). At the Si and Ge of a channel, its barriers counted from H₂ in the gas were on average 0.33 eV too low (21%), and its energies to free an H atom 0.48 eV too high (18%). Some of the measured barriers count from H₂ dissolved in the oxide, which could move that first error by 0.1 eV (6%) either way. Those are all in Si, SiGe, SiC or SiO₂, and no other material's, passivant's or step's energy was checked. r²SCAN's anharmonic X–H stretches were on average 2.6% from 12 measured ones, some of them on free surfaces. That failed our check, as it did no better between like cases than predicting no change. Against 10 measured levels of dangling bonds at Si and SiC under SiO₂, HSE06 was 0.58 eV off on average (28% of the gap). That failed our check, as it did no better between like cases than predicting no change. On Si its +1/0 levels were on average 0.31 eV too low (28%), and its 0/−1 levels 0.13 eV too high (12%). On SiC those of a C adatom over a second-layer C, which may not be the measured centre, were 2.01 eV too high (62%). On the hollow site, which was tried afterwards, its +1/0 level was 0.43 eV too low (13%), and its 0/−1 level 0.92 eV too high (28%). Against 46 measured levels of main-group defects in bulk crystals, placed in the middle of such stacks' channels, HSE06 gave a value for 43, and was 0.13 eV off on average (7% of the gap). That missed our marks, but beat predicting no change between like cases. Against 24 measured levels of transition metals placed likewise, HSE06 was 0.18 eV off on average (13% of the gap). That passed our check. Against 9 measured levels in insulators, which are less surely assigned, HSE06 gave a value for 7, and was 0.54 eV off on average (8% of the insulator's calculated gap), mostly too low. That missed our marks, but beat predicting no change between like cases. Against 36 measured valence offsets at insulators, HSE06 was 0.73 eV off on average (36% of their size), mostly too low. That missed our marks, but beat predicting no change between like cases. HSE06's isotropic hyperfine couplings were a median of 22% from 9 measured ones. That missed our marks, but beat predicting no change between like cases. For Si₃N₄ on the polar faces of GaN, the HSE06 barrier for holes from amorphous Si₃N₄ into GaN, at its (0001) face, is 0.10 eV (23%) over the median of 4 laboratories' measurements, which span 1.6 eV. For Si₃N₄ on the polar faces of GaN, the HSE06 barrier for holes from GaN into amorphous Si₃N₄, at its (000-1) face, is 0.51 eV (11% of the latter layer's calculated gap) under the median of 2 laboratories' measurements. At the nitride's K centre (a dangling bond on Si with three N behind it), HSE06 had the neutral's spin on that Si, as measured, at 6 of 6 sites, and the measured negative U at 2 of 6 sites (with no value at 1). The mean of its two levels was 1.22 eV too low (27% of the gap). This is no independent check. "], "members": [{"member": "at a depth of 0.5 Å (Ga149, which was bonded to four N)", "note": "In HSE06 these two charges are never the lowest together. Bare: In HSE06 these atoms have left their sites in the clean stack, by up to 2.1 Å: in charge −1, −2 and −3, C293. The energies and levels of such a charge include that rearrangement. Bare: In charge +1 the atoms ended in different forms in HSE06 and r²SCAN, so part of their difference is one of structure. With the passivant: In HSE06 these atoms have left their sites in the clean stack, by up to 2.1 Å: in charge +1, 0, −1 and −2, C293. The energies and levels of such a charge include that rearrangement.", "HSE06": 2.18, "HISS": 2.78, "TASK": 1.69, "r²SCAN": 1.59}, {"member": "at a depth of 3.7 Å (Ga120, which was bonded to four N)", "note": "In HSE06 these two charges are never the lowest together. In HSE06's charge +2 and +1 the passivant isn't bonded to C293, as it is in the rest. A level between the two sorts moves the passivant, which may have a barrier.", "HSE06": 1.82, "HISS": 2.22, "TASK": 1.41, "r²SCAN": 1.29}, {"member": "at a depth of 5.7 Å (Ga89, which was bonded to four N)", "note": "In HSE06 these two charges are never the lowest together. In HSE06's charge +2 and +1 the passivant isn't bonded to C293, as it is in the rest. A level between the two sorts moves the passivant, which may have a barrier.", "HSE06": 2.12, "HISS": 2.52, "TASK": 1.75, "r²SCAN": 1.6}], "agreement": {"margin": 0.05, "HISS against HSE06": {"on_each_member's_sign": {"agree": 3, "disagree": 0}, "on_each_pair's_order": {"agree": 3, "disagree": 0}, "mean_difference": 0.467, "mean_absolute_difference_as_percent_of_the_mean_size": 22.9, "mean_absolute_difference_in_changes_between_members_as_percent_of_their_mean_size": 55.6}, "TASK against HSE06": {"on_each_member's_sign": {"agree": 3, "disagree": 0}, "on_each_pair's_order": {"agree": 2, "disagree": 1}, "mean_difference": -0.423, "mean_absolute_difference_as_percent_of_the_mean_size": 20.8, "mean_absolute_difference_in_changes_between_members_as_percent_of_their_mean_size": 33.3}, "r²SCAN against HSE06": {"on_each_member's_sign": {"agree": 3, "disagree": 0}, "on_each_pair's_order": {"agree": 2, "disagree": 0, "too_close_to_tell": 1}, "mean_difference": -0.547, "mean_absolute_difference_as_percent_of_the_mean_size": 26.8, "mean_absolute_difference_in_changes_between_members_as_percent_of_their_mean_size": 19.4}}}]}